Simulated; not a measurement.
{"formula": "Cs7Au5O2", "space_group": "Immm", "property": "Seebeck coefficient against doping and temperature", "of": {"carriers": "holes"}, "method": {"name": "Boltzmann equation at a constant relaxation time, on r²SCAN's bands with spin–orbit coupling", "program": "The DFT code and BoltzTraP2 26.3.1", "known_error": "In our tests on 18 doped crystals with gaps under 1 eV in r²SCAN, it missed 76 measured coefficients by 24 μV/K in the median, and nine in ten by under 100. Our checks add no k-points between the lines that a note describes, so a value can occasionally be off by several times what they show, above all where many bands cross near an edge, as in a supercell."}, "notes": ["Each mass is that of one parabolic band with as many holes and the same conductivity or Seebeck coefficient. Those are of the holes alone, and count the undoped crystal's own among them.", "While one sign of carrier conducts, the coefficient depends on how the relaxation time changes with energy, and not on its length. The second set of values has scattering in proportion to the density of states, which in doped crystals missed measurements by more, nearly always falling short, and sometimes had the wrong sign.", "The highest power factor is sought among the dopings of 10¹⁷ to 10²¹ per cm³ that give the coefficient the carriers' own sign, and leave the Fermi level within 0.5 eV of the gap.", "Doping only moves the Fermi level in the static crystal's bands, which is crude at 10²¹ per cm³. Phonon drag and polarons are left out, and whether the crystal can be so doped or so heated isn't calculated.", "The remaining notes are on the crystal's structure and ground state.", "In an intermetallic compound, boride, carbide or silicide of a transition metal, the gap in r²SCAN can be too wide as well as too narrow.", "With spin–orbit coupling a gap in r²SCAN is usually too narrow, so it needn't be nearer the real one than the gap without."], "caution": "Some of these results are doubtful; see the notes after them.", "values": {"net_doping_per_cm3": [1e+18, 1e+19, 1e+20, 1e+21], "seebeck_coefficient_microvolt_per_K": {"300 K": [630, 431, 233, 38], "600 K": [669, 474, 274, 65], "900 K": [-286, 447, 296, 89]}, "seebeck_coefficient_with_scattering_by_density_of_states_microvolt_per_K": {"300 K": [615, 416, 218, 36], "600 K": [637, 464, 265, 55], "900 K": [-539, 270, 285, 78]}, "seebeck_coefficient_by_axis_microvolt_per_K": {"a": {"300 K": [638, 440, 242, 41], "600 K": [675, 478, 278, 63], "900 K": [-38, 472, 296, 85]}, "b": {"300 K": [605, 406, 206, 20], "600 K": [652, 460, 261, 74], "900 K": [-485, 398, 296, 104]}, "c": {"300 K": [660, 461, 260, 35], "600 K": [346, 486, 290, 82], "900 K": [-698, -594, 263, 110]}}, "conductivity_over_relaxation_time_1e18_per_ohm_m_s": {"300 K": [0.0091, 0.091, 0.88, 5.9], "600 K": [0.0064, 0.064, 0.62, 4.3], "900 K": [0.019, 0.048, 0.45, 3.2]}, "conductivity_over_relaxation_time_by_axis_1e18_per_ohm_m_s": {"a": {"300 K": [0.02, 0.2, 2.0, 15], "600 K": [0.015, 0.15, 1.5, 10], "900 K": [0.029, 0.11, 1.1, 7.7]}, "b": {"300 K": [0.0071, 0.07, 0.66, 2.8], "600 K": [0.0042, 0.041, 0.39, 2.4], "900 K": [0.02, 0.031, 0.28, 2.0]}, "c": {"300 K": [3.8e-05, 0.00038, 0.0039, 0.031], "600 K": [3.8e-05, 0.00032, 0.0031, 0.024], "900 K": [0.0074, 0.0012, 0.0025, 0.019]}}, "undoped_seebeck_coefficient_microvolt_per_K": {"600 K": -724, "900 K": -534}, "undoped_seebeck_coefficient_with_scattering_by_density_of_states_microvolt_per_K": {"600 K": -805, "900 K": -551}, "undoped_seebeck_coefficient_by_axis_microvolt_per_K": {"a": {"600 K": -545, "900 K": -412}, "b": {"600 K": -821, "900 K": -613}, "c": {"600 K": -910, "900 K": -638}}, "undoped_conductivity_over_relaxation_time_1e18_per_ohm_m_s": {"600 K": 0.00084, "900 K": 0.03}, "undoped_conductivity_over_relaxation_time_by_axis_1e18_per_ohm_m_s": {"a": {"600 K": 0.001, "900 K": 0.037}, "b": {"600 K": 0.00099, "900 K": 0.037}, "c": {"600 K": 0.00049, "900 K": 0.016}}, "undoped_carriers_of_each_sign_per_cm3": {"600 K": 1.4e+16, "900 K": 6.1e+17}, "fermi_level_below_the_valence_band_top_eV": {"300 K": [-0.14, -0.08, -0.02, 0.09], "600 K": [-0.33, -0.21, -0.08, 0.08], "900 K": [-0.51, -0.35, -0.17, 0.05]}, "conductivity_mass_in_electron_masses": {"300 K": [3.1, 3.1, 3.2, 4.8], "600 K": [4.4, 4.4, 4.5, 6.5], "900 K": [6.1, 6.1, 6.3, 8.7]}, "seebeck_mass_in_electron_masses": {"300 K": [2.9, 2.9, 2.7, 1.3], "600 K": [2.0, 2.0, 1.9, 1.1], "900 K": [1.6, 1.6, 1.5, 1.0]}, "highest_power_factor_over_relaxation_time_1e10_W_per_m_K2_s": {"300 K": 5.1, "600 K": 5.5, "900 K": 5.0}, "doping_at_that_power_factor_per_cm3": {"300 K": 2e+20, "600 K": 3e+20, "900 K": 3e+20}, "seebeck_coefficient_at_that_power_factor_microvolt_per_K": {"300 K": 184, "600 K": 193, "900 K": 198}, "gap_of_these_bands_eV": 0.96}, "structure": {"cell": {"a": 6.03, "b": 9.663, "c": 17.235}, "sites": [["Cs", "2a", 0, 0, 0], ["Cs", "4h", 0, 0.2093, 0.5], ["Cs", "8l", 0, 0.2801, 0.1687], ["Au", "2d", 0.5, 0, 0.5], ["Au", "4i", 0, 0, 0.3133], ["Au", "4j", 0.5, 0, 0.1467], ["O", "4g", 0, 0.2918, 0]], "relaxed_in": "r²SCAN", "starting_structure": "a measured one from the Crystallography Open Database"}, "ground_state": {"method": "r²SCAN", "program": "dft", "energy_above_hull_meV_per_atom": 0, "magnetic_order": "none"}, "notes_on_the_results": {"notes": ["The undoped crystal's own electrons and holes change the coefficient by 10 μV/K or more up to 10¹⁹ per cm³ at 900 K, and the second set's often at heavier doping and lower temperature too. Those values, of which some even have their sign reversed, hang on the gap, and on giving electrons and holes the same relaxation time. r²SCAN usually makes a gap too narrow. HSE06 gives these bands a gap of 1.71 eV.", "The bands have a gap of 0.96 eV, against a gap of 1.06 eV without spin–orbit coupling.", "Within 0.3 eV of their top, the valence bands have maxima at the zone-boundary point k = (0, 0.5, 0.5) (one valley) and at the zone-boundary point k = (0, 0.5, 0.5) (one valley, 0.29 eV lower). Here k is in the reciprocal axes of the conventional cell. Valleys with a barrier of under 15 meV between them count as one. Where two bands cross, the interpolation can make the crossing look like a valley.", "The sums count the calculated bands' states within 1.2 eV of the band edges, with BoltzTraP2's limit on the Fermi function's argument (fd._FD_XMAX) set to 60. For the second set, our script finds the mean squared velocity at each energy in bins of 0.005 meV, on up to eight randomly shifted k-meshes.", "BoltzTraP2 interpolated the bands from 180 k-points that symmetry leaves distinct, and misses further points near the edges by about 4 meV. The crystal's lattice planes lie up to 8.6 Å apart, so each k-point near a band edge was put on a line of 16 across the zone, at right angles to those planes. As a check, the sums were repeated with lines of half as many, and with a Fourier series that is smoother from one line to the next, each time with other random shifts. That changes the given tables of Seebeck coefficients and conductivities by 3% or less, with a coefficient's size taken as at least 86 μV/K and at most 500.", "The undoped values hang on the gap, and the coefficient above all on the assumption that electrons and holes have the same relaxation time. At 600 K they hold only for a perfect crystal, since a real one's defects can outnumber so few carriers. At 300 K so few carriers cross the gap that they aren't given.", "The values without an axis are for grains of all orientations side by side. It can conduct under 5% as well along c as it does at best, so the coefficient there is of little use, and a few carriers of the other sign can set it."]}, "run_times": {"this_property": ["r²SCAN+SOC single point with band energies, 3 runs (14 atoms, 24 k-points): from 38 s (bands at 22 k-points) to 2.2 min (bands at 77 k-points) on 16 vCPUs (Intel Xeon), summing to 3.5 min.", "r²SCAN+SOC single point with band energies (14 atoms, 24 k-points, bands at 113 k-points): 99 s on 16 vCPUs (Intel Xeon).", "BoltzTraP2, band interpolation and Boltzmann transport, 3 runs (14 atoms, 8 bands): from 8 s to 12 s (both of those: 180 irreducible k-points) on 4 vCPUs (Intel Xeon), summing to 28 s.", "BoltzTraP2, band interpolation and search for valleys (14 atoms, 8 bands, 73 irreducible k-points): 3 s on 4 vCPUs (AMD EPYC).", "Together these used 84 vCPU-minutes."]}}